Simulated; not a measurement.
{"formula": "Fr2RbCeCl6", "space_group": "Fm-3m", "property": "orbital make-up of the electronic states", "method": {"name": "r²SCAN+U (U = 1 eV on Ce), with Löwdin's projections of the states", "program": "dft", "known_error": "We haven't tested it with a U on an f shell, and without a U another choice of orbitals often changes a share by 10 to 60% of itself, and typically moves a centre by 0.1 eV, or by 0.3 for an early metal's d and 0.7 for a metal's p."}, "notes": ["The DFT code projects the states on free atoms' orbitals, made orthogonal by Löwdin's method, and our own script averages over energy, so counts and shares are approximate.", "A shell's centre is the mean energy of the middle 80% of its filled states, over all its element's atoms, and its marks are the means around their 10% and 90% points. Its count includes its share of the bonds, so a formally empty shell has one too.", "Energies are from the valence-band top, and states are counted down to −12 eV, or −17 for Rb 4p, Ce 5d and Cl 3p. A shell may have gaps between its marks, so its centre is a mean and needn't be a level. Weight in a distant band can pull a mark far out, and the centre too.", "The U lowers the filled states of the shell that it acts on and raises the empty ones, so these figures depend on its size.", "The shares of the highest filled and the lowest empty state are means over any states that are degenerate with them. Those within 0.3 eV can differ, since a flatter band nearby can outweigh that state.", "The rest of the states lies in shells that aren't named, such as most elements' outer s, or in no orbital, as between the atoms. Most metals' empty p shells aren't projected on, so their neighbours' counts and shares take in part of that weight.", "The d shell of Ce is wide enough to take in part of the neighbours' states, so its weight in the filled states can be too high.", "These states are calculated without spin–orbit coupling, which would split Ce 4f and Rb 4p.", "The remaining notes are on the crystal's structure and ground state.", "Nearly all the compounds of Fr from which the hull is built are copies of like elements' compounds, so a missing competing phase is likelier than usual.", "In our tests on UO₂, CeO₂ and CeF₃, the gap in r²SCAN+U was about 1 to 3 eV too narrow (against the measured gaps in Chen and Kaltsoyannis, J. Phys. Chem. C 126, 11426, 2022; Lukens et al., Chemical Science, 2023; and Itoh et al., Journal of Luminescence, 2009).", "r²SCAN+U can choose the wrong magnetic order, or give one to a crystal that really has none."], "caution": "The crystal's structure or ground state is in some doubt; see the notes after the results.", "values": {"filled_shells": {"Rb 4p": {"electrons_per_atom": 6.0, "centre_eV": -10.36, "lower_mark_eV": -10.4, "upper_mark_eV": -10.3}, "Ce 5d": {"electrons_per_atom": 1.6, "centre_eV": null, "lower_mark_eV": null, "upper_mark_eV": -3.4}, "Ce 4f": {"electrons_per_atom": 1.2, "centre_eV": -0.27, "lower_mark_eV": -2.8, "upper_mark_eV": 0.0}, "Cl 3p": {"electrons_per_atom": 5.6, "centre_eV": -3.09, "lower_mark_eV": -3.8, "upper_mark_eV": -2.6}}, "shares_within_0.3_eV_of_the_valence_band_top_percent": {"Ce 4f": 100}, "shares_within_0.3_eV_of_the_conduction_band_bottom_percent": {"Ce 4f": 96, "Cl 3p": 3, "the rest": 1}, "shares_of_the_highest_filled_state_percent": {"Ce 4f": 100}, "shares_of_the_lowest_empty_state_percent": {"Ce 4f": 96, "Cl 3p": 2, "the rest": 2}, "other_spins_edge_below_the_valence_band_top_eV": 2.46, "other_spins_edge_above_the_conduction_band_bottom_eV": 0.81, "top_and_bottom_have_opposite_spins": false}, "structure": {"cell": {"a": 11.696}, "sites": [["Fr", "8c", 0.25, 0.25, 0.25], ["Rb", "4a", 0, 0, 0], ["Ce", "4b", 0.5, 0.5, 0.5], ["Cl", "24e", 0.2653, 0, 0]], "relaxed_in": "r²SCAN+U (U = 1 eV on Ce)", "starting_structure": "a guess, made by putting other elements into another crystal's structure, with its cell estimated from like compounds, by learned potentials and a fit to DFT's volumes"}, "ground_state": {"method": "r²SCAN+U", "program": "dft", "energy_above_hull_meV_per_atom": 27, "magnetic_order": "ferromagnetic", "kind_of_order_is_decided_in_this_method": false}, "notes_on_the_results": {"notes": ["Part of Ce 5d lies far down, among the s bands, which pull its lower mark down to −15.4 eV, and can pull its centre too, which comes out at −5.28 eV, so neither is given as a value.", "The highest energy at which Rb 4p holds most of the states is −10.34 eV, and the next band begins 2.70 eV above that.", "The remaining notes are on the crystal's structure and ground state.", "The magnetic order is undecided, since the lowest states are too close to rank with confidence. The spins lie 8.3 Å or more apart and hardly couple, so they would be paramagnetic at all but the lowest temperatures.", "The electrons with a U may settle in several states, and this is the lowest that a search found in this cell."]}, "run_times": {"this_property": ["r²SCAN+U single point with density of states (10 atoms, 4×4×4 k-mesh, 8×8×8 k-mesh for the density of states, spin-polarised): 31 s on 16 vCPUs (Intel Xeon)."]}}